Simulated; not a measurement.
{"reaction": "[La(NO₃)(H₂O)₇]²⁺ ⇌ [La(NO₃)(OH)(H₂O)₆]⁺ + H⁺", "what": "Loss of a proton from La(III) with 1 × nitrate, at a net charge of +2", "ligand": {"name": "nitrate", "as_a_neutral_molecule": "HNO₃", "SMILES_without_its_movable_protons,_and_with_its_donors_numbered": "[O-:1][N+]([O-:2])=[O:3]"}, "about": "An equilibrium in water at 25 °C and infinite dilution, of the sort that decides what wet etches, cleans and polishes dissolve and keep in solution. A complex here has one central atom, and is given in its lowest form found, with whatever number of bound waters that has. Ions and ligands are crossed to fill series, so many of these species would really precipitate, polymerise or react further, or form too slowly to be seen, and none of that is considered.", "series": ["Loss of a proton from M(III) with 1 × nitrate, at a net charge of +2", "Loss of a proton from La(III) with 1 × L, at a net charge of +2", "Loss of a proton from La(III) with n × nitrate, at a net charge of +3 − n", "Loss of a proton from La(III) with 1 × nitrate, at a net charge of q"], "method": {"solvent": "There are two models of the water, both inside a continuum. The fuller one gives each solute 12 explicit outer waters, beyond any that are bound to its centre. The other has no outer waters. The continuum has no hydrogen bonds, and hydrates small or highly charged ions too weakly, so without outer waters a reaction that neutralises charge is often too favourable by many powers of ten.", "structures": "The learned potential OrbMol-v2, with a cheap continuum and corrections from DFT, searched the number of bound waters, the donors, the protons' places, the shape and the conformation. The lowest forms were then relaxed in B3LYP-D4 by PySCF, in C-PCM water with SMD's radii, with def2-SVP on H to F, def2-TZVP on heavier atoms (less the main groups' f functions), and diffuse functions on N, chalcogens and halogens. They were ranked by their free energy in ωB97M-V, the main method, less 8 kJ/mol for each bound water, which is our estimate of its gain from outer waters. The lowest was given outer waters, as were any close second and any likely form with one or two more bound waters, which may last only among outer ones. The lowest of those was then taken, by that method and the potential's vibrations, or by DFT's own where those were in doubt. It's used in every method. The model with no outer waters uses the form from which that cluster was begun, which needn't be its own lowest. Except under its clusters, a species is described below as it is with no outer waters.", "outer_waters": "The learned potential searched about 250 arrangements of the outer waters on that form, and B3LYP-D4 relaxed the whole of the likeliest cluster in which the solute keeps its protons and ligands. Its vibrations are from one-sided differences of DFT's forces, less the potential's estimate of their anharmonic error. A solute X has the chemical potential of X(H₂O)₁₂, less that of (H₂O)₁₂ at a twelfth of the liquid's concentration. One minimum so stands for the liquid's many arrangements. Bound waters may come off as it relaxes, which leaves more than 12 outer ones, and those further ones are subtracted at water's own chemical potential. The solute's conformation isn't searched again among the waters, so it may keep an inner hydrogen bond that they would really open. A free ligand, or an ion with only water's ligands, usually has the mean of two or three independent searches. Any CCSD(T) value with outer waters is ωB97M-V's, plus what CCSD(T) changes in the reaction without them, in which each proton is for this counted as H₃O⁺ less H₂O. There is none if a species has another form among the waters.", "free_energies": "All methods share the terms for nuclear motion: a rigid rotor with B3LYP-D4's unscaled harmonic vibrations, from differences of its forces, with Grimme's free-rotor entropy for modes under about 100 cm⁻¹. Small imaginary wavenumbers, which waters' nearly free turns often give, count as real. The terms include the spin's multiplicity and the symmetry number, which for a complex and its clusters is that of its donors on the nearest ideal polyhedron, halved if it's chiral and its ligand isn't. A linear complex has the whole molecule's, if that is larger. Other forms, conformers and orbital degeneracy aren't counted. Solutes are at 1 mol/L, and water is the pure liquid.", "stand_ins": "So it searched again, with a closed-shell element standing in for the centre, for the forms and outer waters of [La(NO₃)(H₂O)₇]²⁺, and for the forms and outer waters of [La(NO₃)(OH)(H₂O)₆]⁺. DFT relaxed both results with the real element, and the second was taken if it was clearly lower or a new form.", "energies": "Final energies are single points by PySCF, in the def2-TZVPD basis with density fitting, in SMD's continuum of water at 25 °C, with SMD18's radii for Br and I and at least 2 Å for each metal. Elements past Kr have def2's scalar-relativistic core potentials, and there is no other relativity, no spin–orbit coupling and no counterpoise correction. The second continuum is C-PCM, with 1.2 times the van der Waals radii (1.32 Å for H, and at least 2.4 Å for metals) and no surface tensions. The values in a vacuum are on the same structures. There most ions with two or more negative charges don't bind their last electrons, which only the basis holds in.", "water": "With outer waters, a water molecule's chemical potential is the step from (H₂O)₁₂ to (H₂O)₁₃, by the means of about 16 searches of each. Without them, it's that of one molecule in the continuum, at 55.34 mol/L.", "protons": "With outer waters, the proton's chemical potential is calculated, as the step from (H₂O)₁₂ to H⁺(H₂O)₁₂. Without them it isn't calculated: its hydration free energy is −1112.5 kJ/mol, which Tissandier and colleagues derived from measurements (as given by Kelly, Cramer and Truhlar, J. Phys. Chem. B 111, 408).", "properties": "Charges, spins and Wiberg's bond orders are of ωB97M-V's orbitals in SMD, in intrinsic atomic orbitals that are built on the free atoms' Hartree–Fock orbitals. The frontier levels are that calculation's too, where the lowest empty one is often a diffuse state, and the dipole is about the centre of mass.", "tests": "Of 464 species that were searched again with twice the starts, 13 came out over 14 kJ/mol lower with outer waters, which is 2.5 powers of ten in a constant, and 13 as much higher. The largest fall was 25 kJ/mol. Of 925 searches of outer waters on ions that had several, 1 ended over 25 kJ/mol above their middle one, or the lower of two. Such a stray is left out, but wouldn't be noticed in a complex with a ligand, which nearly always has only one. In 189 reactions with no outer waters, ωB97M-V/def2-QZVPPD was 2.9 kJ/mol from the main method on average (4.2% of their free energies' mean size). In 189 reactions with no outer waters, ωB97M-V by Psi4 was 0.9 kJ/mol from the main method on average (1.3% of their free energies' mean size).", "runs": "The runs below include those on rival forms, whose warnings needn't apply to the forms that are used."}, "results": [{"model": "with 12 outer waters", "equation": "[La(NO₃)(H₂O)₇]²⁺ ⇌ [La(NO₃)(OH)(H₂O)₆]⁺ + H⁺", "known_error": "Against 183 pKa values of complexes and oxoacids that were measured, or follow from measured constants, ωB97M-V's values with 12 outer waters were 1.6 powers of ten off on average (26% of their mean size), with a mean error of −0.3. The other methods' average misses were: PBE0-D3(BJ) 2.2, r²SCAN-D4 2.6, CCSD(T) 2.1 (on 81). Between like-charged cases that differ only in the ion or the ligand, the 1548 changes were off by 55% of their measured mean size, and 90% of the 1221 of a power of ten or more had the right sign. Within one oxidation state, the 563 changes were off by 80% of their measured mean size, and 85% of the 362 of a power of ten or more had the right sign. The check of ωB97M-V, whose marks were 2 powers of ten, 50% and 85%, was missed. For the 27 with this case's charges, the mean error was −0.4, with a standard deviation of 1.6. Too few have this ion or this ligand to give an error for those.", "scatter": "Independent searches of one solute's outer waters scatter by about 6 kJ/mol, which here is a standard deviation of about 1.4 in the value.", "pKa": {"ωB97M-V": 10.6, "PBE0-D3(BJ)": 10.4, "r²SCAN-D4": 8.5}, "agreement": "The 3 methods agree in sign, and span 2.1, or 20% of ωB97M-V's value. They share the structures and the model of the water, whose errors aren't in that spread."}, {"model": "with no outer waters", "equation": "[La(NO₃)(H₂O)₇]²⁺ ⇌ [La(NO₃)(OH)(H₂O)₆]⁺ + H⁺", "known_error": "Against 184 pKa values of complexes and oxoacids that were measured, or follow from measured constants, ωB97M-V's values with no outer waters were 3.7 powers of ten off on average (61% of their mean size), with a mean error of −1.6. The other methods' average misses were: PBE0-D3(BJ) 3.7, r²SCAN-D4 3.6, LC-ωPBE-D3(BJ) 3.8, CCSD(T) 4.3 (on 98). Between like-charged cases that differ only in the ion or the ligand, the 1583 changes were off by 91% of their measured mean size, and 87% of the 1256 of a power of ten or more had the right sign. Within one oxidation state, the 564 changes were off by 118% of their measured mean size, and 85% of the 363 of a power of ten or more had the right sign. The check of ωB97M-V, whose marks were 2 powers of ten, 50% and 85%, was missed. For the 27 with this case's charges, the mean error was −3.1, with a standard deviation of 2.6. Too few have this ion or this ligand to give an error for those.", "pKa": {"ωB97M-V": 11.0, "PBE0-D3(BJ)": 12.9, "r²SCAN-D4": 11.4, "LC-ωPBE-D3(BJ)": 13.7}, "agreement": "The 4 methods agree in sign, and span 2.7, or 25% of ωB97M-V's value. They share the structures and the model of the water, whose errors aren't in that spread.", "in_another_continuum": {"ωB97M-V in C-PCM": 4.9}}], "free_energy's_parts_kJ_per_mol": {"ωB97M-V energy in a vacuum": 648.9, "ωB97M-V SMD solvation": 574.0, "the protons' cited hydration": -1112.5, "B3LYP-D4 nuclear motion, with spin and symmetry": -47.7, "total with no outer waters": 62.6, "ωB97M-V change to the model with outer waters": -2.3, "total with 12 outer waters": 60.3}, "species": [{"species": "[La(NO₃)(H₂O)₇]²⁺", "spin": "singlet", "coordination_number": 8, "shape": "square antiprismatic", "bonds_to_the_centre": [{"donor": "O of NO₃", "B3LYP-D4_lengths_Å": [2.653], "ωB97M-V_bond_orders": [0.27]}, {"donor": "H₂O", "B3LYP-D4_lengths_Å": [2.618, 2.622, 2.624, 2.624, 2.628, 2.635, 2.639], "ωB97M-V_bond_orders": [0.27, 0.26, 0.27, 0.26, 0.26, 0.26, 0.26]}], "ωB97M-V_charges_e": {"La": 1.81, "NO₃": -0.75, "H₂O, on average": 0.13}, "most_positive_proton": {"on": "O", "ωB97M-V_charge_e": 0.429, "B3LYP-D4_bond_length_Å": 0.971}, "ωB97M-V_levels_eV": {"highest filled": -10.492, "lowest empty": 0.278}, "ωB97M-V_dipole_D": 24.21, "ωB97M-V_SMD_solvation_energy_kJ_per_mol": -1065.3, "B3LYP-D4_zero_point_energy_kJ_per_mol": 476.4, "symmetry_number": 1, "searched": {"relaxations by the learned potential": 1056, "constitutions ranked by DFT": 67, "forms that DFT began to relax": 33}, "other_forms": [{"form": "[La(NO₃)(H₂O)₇]²⁺", "spin": "singlet", "shape": "capped square antiprismatic", "donors": {"O of NO₃": 2, "H₂O": 7}, "free_energy_above_it_with_no_outer_waters_kJ_per_mol": {"ωB97M-V": -10.4, "PBE0-D3(BJ)": -6.3, "r²SCAN-D4": -10.4, "LC-ωPBE-D3(BJ)": -9.1}}, {"form": "[La(NO₃)(H₂O)₆]²⁺", "spin": "singlet", "shape": "dodecahedral", "donors": {"O of NO₃": 2, "H₂O": 6}, "free_energy_above_it_with_no_outer_waters_kJ_per_mol": {"ωB97M-V": -7.1, "PBE0-D3(BJ)": -7.0, "r²SCAN-D4": -5.3, "LC-ωPBE-D3(BJ)": -10.7}}], "B3LYP-D4_harmonic_wavenumbers_cm⁻¹": "23i 27 38 45 51 61 68 73 77 79 90 96 99 109 112 115 124 129 138 146 157 198 214 217 224 232 238 240 245 246 254 260 265 271 278 313 360 376 384 387 403 414 464 587 719 742 747 834 1111 1327 1439 1560 1565 1566 1569 1569 1579 1603 3585 3618 3754 3757 3757 3759 3760 3808 3809 3833 3835 3837 3838 3839", "B3LYP-D4_atoms_Å": "La 0.000 0.000 0.000; O 1.849 -1.860 0.402; N 2.709 -2.374 -0.367; O 2.741 -2.031 -1.577; O 3.508 -3.205 0.074; O -2.120 0.996 1.216; O -1.538 1.089 -1.817; O 2.124 0.747 -1.349; O 0.435 -0.175 2.582; O -1.492 -2.080 0.568; O 0.006 -1.529 -2.138; O 0.452 2.547 0.505; H 1.261 -0.608 2.851; H -1.937 0.515 -2.490; H 1.986 1.296 -2.136; H -0.329 3.101 0.665; H 0.947 -1.793 -2.211; H -1.574 -2.755 -0.125; H -2.954 0.899 0.729; H 2.499 -0.096 -1.672; H -2.300 0.641 2.101; H -2.397 -1.920 0.881; H -2.251 1.679 -1.525; H 0.994 3.039 -0.131; H -0.205 -1.086 -2.974; H 0.389 0.641 3.105", "forms_compared_with_outer_waters": {"about": "Each is from its own search, and as DFT left it. Their free energies are by ωB97M-V and the learned potential's vibrations, and are unsure by about 10 kJ/mol. ", "forms": [{"form": "[La(NO₃)(H₂O)₇]²⁺", "spin": "singlet", "shape": "dodecahedral", "donors": {"O of NO₃": 1, "H₂O": 7}, "free_energy_kJ_per_mol": 0}, {"form": "[La(NO₃)(H₂O)₇]²⁺", "spin": "singlet", "shape": "capped square antiprismatic", "donors": {"O of NO₃": 2, "H₂O": 7}, "free_energy_kJ_per_mol": 18}]}, "its_clusters_with_outer_waters": [{"hydrogen_bonds_given_to_the_outer_waters": 12, "hydrogen_bonds_taken_from_them": 4, "ωB97M-V_charge_on_them_e": 0.62, "B3LYP-D4_bonds_to_the_centre_Å": {"O of NO₃": [2.692], "H₂O": [2.595, 2.612, 2.622, 2.624, 2.629, 2.634, 2.649]}, "ωB97M-V_chemical_potential_less_that_with_no_outer_waters_kJ_per_mol": -16.7}], "the_first_cluster's_B3LYP-D4_atoms_Å": "La 0.000 0.000 0.000; O 1.579 -2.082 0.648; N 2.361 -2.850 0.033; O 2.111 -3.170 -1.158; O 3.365 -3.296 0.601; O -1.640 1.084 1.720; O -1.689 0.938 -1.773; O 2.277 0.525 -1.205; O 1.319 0.440 2.238; O -1.769 -1.779 0.662; O -0.016 -1.689 -2.041; O 0.432 2.588 0.031; H 2.271 0.520 1.970; H -2.334 0.262 -2.104; H 2.228 1.398 -1.662; H -0.352 3.141 0.243; H 0.728 -2.291 -1.803; H -2.040 -2.350 -0.096; H -1.802 2.039 1.552; H 2.632 -0.112 -1.879; H -2.528 0.659 1.753; H -2.603 -1.391 1.011; H -2.262 1.700 -1.515; H 0.824 2.929 -0.802; H 0.205 -1.346 -2.942; H 1.089 1.286 2.651; O -0.204 1.772 -3.905; H -0.807 1.505 -3.163; H -0.754 2.255 -4.540; O -3.639 -0.832 -2.525; H -3.286 -1.731 -2.290; H -3.891 -0.874 -3.459; O -3.587 2.823 -1.105; H -4.263 2.116 -0.954; H -3.926 3.372 -1.827; O -5.101 0.583 -0.723; H -6.059 0.536 -0.865; H -4.689 0.009 -1.418; O 3.783 0.497 1.101; H 3.355 0.558 0.212; H 4.312 1.305 1.187; O -2.587 -5.714 -2.256; H -1.967 -6.258 -1.745; H -2.419 -5.960 -3.180; O -2.348 -3.026 -1.700; H -2.397 -3.985 -1.927; H -1.459 -2.697 -1.974; O 1.711 2.938 -2.377; H 2.279 3.606 -2.788; H 1.059 2.648 -3.062; O -3.953 -0.360 1.554; H -4.577 -0.586 2.259; H -4.489 -0.038 0.786; O -1.944 3.684 0.855; H -2.191 4.494 1.325; H -2.640 3.520 0.172; O 0.785 -0.695 -4.454; H 0.447 -1.075 -5.278; H 0.432 0.229 -4.404; O 3.159 -1.223 -3.092; H 2.966 -2.041 -2.599; H 2.386 -1.103 -3.687"}, {"species": "[La(NO₃)(OH)(H₂O)₆]⁺", "spin": "singlet", "coordination_number": 8, "shape": "distorted dodecahedral", "bonds_to_the_centre": [{"donor": "O of NO₃", "B3LYP-D4_lengths_Å": [2.665], "ωB97M-V_bond_orders": [0.26]}, {"donor": "OH", "B3LYP-D4_lengths_Å": [2.393], "ωB97M-V_bond_orders": [0.54]}, {"donor": "H₂O", "B3LYP-D4_lengths_Å": [2.628, 2.629, 2.651, 2.653, 2.69, 2.79], "ωB97M-V_bond_orders": [0.25, 0.25, 0.25, 0.24, 0.23, 0.19]}], "ωB97M-V_charges_e": {"La": 1.73, "NO₃": -0.75, "H₂O, on average": 0.11, "OH": -0.61}, "most_positive_proton": {"on": "O", "ωB97M-V_charge_e": 0.429, "B3LYP-D4_bond_length_Å": 0.971}, "ωB97M-V_levels_eV": {"highest filled": -10.274, "lowest empty": 0.361}, "ωB97M-V_dipole_D": 20.55, "ωB97M-V_SMD_solvation_energy_kJ_per_mol": -491.3, "B3LYP-D4_zero_point_energy_kJ_per_mol": 444.6, "symmetry_number": 0.5, "searched": {"relaxations by the learned potential": 352, "constitutions ranked by DFT": 34, "forms that DFT began to relax": 18}, "other_forms": [{"form": "[La(NO₃)(OH)(H₂O)₅]⁺", "spin": "singlet", "shape": "dodecahedral", "donors": {"O of NO₃": 2, "OH": 1, "H₂O": 5}, "free_energy_above_it_with_no_outer_waters_kJ_per_mol": {"ωB97M-V": -15.0, "PBE0-D3(BJ)": -12.0, "r²SCAN-D4": -10.5, "LC-ωPBE-D3(BJ)": -17.6}}, {"form": "[La(NO₃)(OH)(H₂O)₄]⁺", "spin": "singlet", "shape": "pentagonal bipyramidal", "donors": {"O of NO₃": 2, "OH": 1, "H₂O": 4}, "free_energy_above_it_with_no_outer_waters_kJ_per_mol": {"ωB97M-V": -9.6, "PBE0-D3(BJ)": -10.4, "r²SCAN-D4": -3.0, "LC-ωPBE-D3(BJ)": -16.7}}], "B3LYP-D4_harmonic_wavenumbers_cm⁻¹": "23 43 53 55 62 66 69 74 82 89 94 101 105 108 117 119 134 137 153 184 190 202 219 222 226 232 242 255 260 263 275 279 308 316 354 358 359 366 375 404 474 580 720 744 747 836 838 1112 1329 1436 1562 1565 1566 1578 1587 1590 3229 3590 3618 3757 3759 3762 3810 3811 3813 3833 3835 3838 3842", "B3LYP-D4_atoms_Å": "La 0.000 0.000 0.000; O 0.976 -1.612 -1.884; N 2.064 -1.603 -2.522; O 2.916 -0.709 -2.282; O 2.286 -2.470 -3.374; O -1.348 -2.283 0.006; O 2.615 -0.323 0.538; O 0.257 -0.692 2.523; O -1.840 0.954 -1.197; O 1.316 1.558 -1.697; O 0.430 2.274 1.245; O -2.459 0.370 1.264; H 0.030 2.348 2.126; H -2.293 -2.197 0.210; H -1.807 1.761 -1.728; H 3.066 0.437 0.937; H -2.458 1.096 1.906; H 1.764 2.315 -1.290; H 1.100 -0.488 2.960; H 2.032 0.961 -1.997; H -0.431 -0.427 3.153; H 2.988 -0.403 -0.362; H 0.160 3.081 0.777; H -1.308 -2.789 -0.821; H -2.564 0.800 0.372", "forms_compared_with_outer_waters": {"about": "Each is from its own search, and as DFT left it. Their free energies are by ωB97M-V and the learned potential's vibrations, and are unsure by about 10 kJ/mol. ", "forms": [{"form": "[La(NO₃)(OH)(H₂O)₆]⁺", "spin": "singlet", "shape": "square antiprismatic", "donors": {"O of NO₃": 1, "H₂O": 6, "OH": 1}, "free_energy_kJ_per_mol": 0}, {"form": "[La(NO₃)(OH)(H₂O)₅]⁺", "spin": "singlet", "shape": "dodecahedral", "donors": {"O of NO₃": 2, "OH": 1, "H₂O": 5}, "free_energy_kJ_per_mol": 18}, {"form": "[La(NO₃)(OH)(H₂O)₅]⁺", "spin": "singlet", "shape": "capped trigonal prismatic", "donors": {"O of NO₃": 1, "H₂O": 5, "OH": 1}, "free_energy_kJ_per_mol": 18}]}, "its_clusters_with_outer_waters": [{"hydrogen_bonds_given_to_the_outer_waters": 13, "hydrogen_bonds_taken_from_them": 6, "ωB97M-V_charge_on_them_e": 0.24, "B3LYP-D4_bonds_to_the_centre_Å": {"O of NO₃": [2.74], "OH": [2.458], "H₂O": [2.581, 2.609, 2.622, 2.66, 2.671, 2.711]}, "ωB97M-V_chemical_potential_less_that_with_no_outer_waters_kJ_per_mol": -26.1}], "the_first_cluster's_B3LYP-D4_atoms_Å": "La 0.000 0.000 0.000; O -1.731 0.393 -2.087; N -1.783 0.958 -3.205; O -1.425 0.348 -4.231; O -2.214 2.129 -3.291; O 1.495 -0.263 -2.088; O -0.348 2.192 3.124; O -2.057 1.310 1.184; O 0.275 -0.233 2.432; O 0.937 -2.485 0.157; O 2.455 0.784 0.702; O 0.261 2.535 -0.617; O -2.021 -1.649 0.019; H 1.095 -0.914 -2.717; H 2.435 -0.541 -1.956; H -0.611 2.202 4.073; H -0.055 1.237 2.939; H -1.587 1.789 1.911; H -2.364 2.002 0.556; H -0.388 -0.794 2.856; H 1.921 -2.527 0.154; H 0.694 -2.870 1.039; H 2.753 0.195 1.420; H 2.328 1.666 1.122; H -0.630 2.950 -0.635; H 0.745 2.967 0.122; H -2.602 -1.689 0.805; H -1.895 -2.542 -0.351; O -1.714 -2.330 3.897; H -2.363 -1.815 3.354; H -2.230 -3.029 4.326; O 0.116 -1.983 -3.725; H -0.548 -1.286 -3.902; H -0.292 -2.579 -3.056; O -1.059 1.917 5.793; H -0.916 0.938 5.840; H -2.007 2.041 5.948; O -0.791 -3.589 -1.615; H -0.742 -4.553 -1.696; H -0.054 -3.329 -1.008; O 1.639 3.236 1.667; H 2.103 4.020 1.994; H 0.949 2.999 2.343; O -0.488 -0.763 5.834; H -0.677 -1.189 6.684; H -0.953 -1.317 5.161; O 2.555 -1.272 2.873; H 1.628 -0.827 2.763; H 2.950 -0.921 3.683; O -3.341 -0.845 2.286; H -4.292 -0.731 2.434; H -3.004 0.019 1.941; O -2.441 3.233 -0.757; H -2.851 4.110 -0.760; H -2.500 2.892 -1.679; O 3.649 -2.414 0.677; H 3.382 -2.016 1.545; H 4.106 -3.242 0.883; O 0.570 -3.470 2.686; H -0.240 -3.090 3.095; H 1.295 -2.893 2.995; O 4.079 -1.065 -1.669; H 4.662 -0.303 -1.536; H 4.025 -1.507 -0.789"}], "run_times": ["a search by a learned potential (OrbMol-v2, with a cheap continuum), with single points by B3LYP-D4 in C-PCM water in PySCF, 2 runs (3 to 32 atoms): 18 to 690 s each on 8 vCPUs (AMD EPYC).", "relaxation of the likeliest forms by B3LYP-D4 in C-PCM water, in PySCF, 5 runs (28 to 29 atoms): 707 to 2,644 s each on 16 vCPUs (AMD EPYC, Intel Xeon).", "a search by a learned potential (OrbMol-v2, with a cheap continuum), with single points and forces by B3LYP-D4 in C-PCM water in PySCF, 3 runs (29 to 32 atoms): 746 to 1,172 s each on 8 vCPUs (AMD EPYC, Intel Xeon).", "relaxation of the likeliest forms by B3LYP-D4 in C-PCM water, in PySCF, 3 runs (20 to 26 atoms): 775 to 1,416 s each on 8 vCPUs (AMD EPYC, Intel Xeon).", "a search by a learned potential (OrbMol-v2, with a cheap continuum and a closed-shell stand-in for the centre), with single points by B3LYP-D4 in C-PCM water in PySCF (29 atoms): 699 s on 8 vCPUs (Intel Xeon).", "a search by a learned potential (OrbMol-v2, with a cheap continuum and a closed-shell stand-in for the centre), with single points and forces by B3LYP-D4 in C-PCM water in PySCF, 3 runs (28 to 32 atoms): 1,045 to 2,861 s each on 8 vCPUs (AMD EPYC).", "relaxation of the likeliest forms by B3LYP-D4 in C-PCM water, in PySCF (3 atoms): 17 s on 4 vCPUs (AMD EPYC).", "vibrations by B3LYP-D4 in C-PCM water, in PySCF (3 atoms): 5 s on 4 vCPUs (AMD EPYC).", "def2-TZVPD single points in PySCF, in four functionals in SMD water, and in ωB97M-V also in C-PCM and a vacuum, 18 runs (3 to 26 atoms): 11 to 1,550 s each on 4 vCPUs (AMD EPYC, Intel Xeon).", "def2-TZVPD single points in PySCF, in four functionals in SMD water, and in ωB97M-V also in C-PCM and a vacuum (29 atoms): 1,023 s on 8 vCPUs (Intel Xeon).", "vibrations by B3LYP-D4 in C-PCM water, in PySCF, 6 runs (19 to 26 atoms): 369 to 1,108 s each on 16 vCPUs (AMD EPYC, Intel Xeon).", "a search of outer waters by a learned potential (OrbMol-v2, with a cheap continuum), 5 runs (58 to 64 atoms): 1,223 to 1,614 s each on 32 vCPUs (AMD EPYC).", "relaxation with outer waters by B3LYP-D4 in C-PCM water, in PySCF, 8 runs (61 to 64 atoms): 796 to 1,698 s each on 32 vCPUs (AMD EPYC, Intel Xeon).", "a search of outer waters by a learned potential (OrbMol-v2, with a cheap continuum), with a closed-shell stand-in for the centre, 5 runs (58 to 64 atoms): 992 to 1,931 s each on 32 vCPUs (AMD EPYC, Intel Xeon).", "def2-TZVPD single points in PySCF, in three functionals in SMD water, 5 runs (58 to 64 atoms): 1,081 to 1,174 s each on 32 vCPUs (AMD EPYC, Intel Xeon).", "vibrations with outer waters by B3LYP-D4 in C-PCM water, in PySCF, 7 runs (62 to 64 atoms): 2,931 to 3,949 s each on 32 vCPUs (AMD EPYC, Intel Xeon).", "a search for forms with more bound waters by a learned potential (OrbMol-v2, with a cheap continuum), with single points by B3LYP-D4 in C-PCM water in PySCF (28 atoms): 89 s on 8 vCPUs (Intel Xeon).", "relaxation with outer waters by B3LYP-D4 in C-PCM water, in PySCF, 2 runs (58 atoms): 1,123 to 1,326 s each on 16 vCPUs (AMD EPYC)."]}